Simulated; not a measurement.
{"formula": "Ta2W2O11", "space_group": "R-3m", "property": "orbital make-up of the electronic states", "method": {"name": "r²SCAN+rVV10, with Löwdin's projections of the states", "program": "our DFT code", "known_error": "In our tests on 61 crystals, our DFT code and VASP agreed within 0.05 eV on a centre and 1 point on a share nine times in ten, but another choice of orbitals often changes a share by 10 to 60% of itself, and typically moves a centre by 0.1 eV, or by 0.3 for an early metal's d and 0.7 for a metal's p."}, "notes": ["Our DFT code projects the states on free atoms' orbitals, made orthogonal by Löwdin's method, and our own script averages over energy, so counts and shares are approximate.", "A shell's centre is the mean energy of the middle 80% of its filled states, over all its element's atoms, and its marks are the means around their 10% and 90% points. Its count includes its share of the bonds, so a formally empty shell has one too.", "What a shell has below the lowest energy that is counted, as in the 2s bands of N, O and F, is left out, so its count can be short.", "Energies are from the valence-band top, and states are counted down to −12 eV. A shell may have gaps between its marks, so its centre is a mean and needn't be a level. Weight in a distant band can pull a mark far out, and the centre too.", "The shares of the highest filled and the lowest empty state are means over any states that are degenerate with them. Those within 0.3 eV can differ, since a flatter band nearby can outweigh that state.", "The rest of the states lies in shells that aren't named, such as most elements' outer s, or in no orbital, as between the atoms. Most metals' empty p shells aren't projected on, so their neighbours' counts and shares take in part of that weight.", "These states are calculated without spin–orbit coupling, which would split Ta 5d and W 5d.", "The remaining notes are on the crystal's structure and ground state.", "In a wide-gap oxide of Ti, V, Nb, Ta, Mo or W, the gap in r²SCAN+rVV10 is typically 0 to 15% below the measured edge of absorption, by our tests.", "With spin–orbit coupling a gap in r²SCAN+rVV10 is usually too narrow, so it needn't be nearer the real one than the gap without."], "structure": {"cell": {"a": 5.644, "c": 24.98}, "sites": [["Ta", "6c", 0, 0, 0.1271], ["W", "6c", 0, 0, 0.3843], ["O", "6c", 0, 0, 0.3153], ["O", "9d", 0.5, 0, 0.5], ["O", "18h", 0.1611, 0.8389, 0.0754]], "relaxed_in": "r²SCAN+rVV10", "starting_structure": "a calculated one from the Open Quantum Materials Database"}, "values": {"filled_shells": {"Ta 5d": {"electrons_per_atom": 2.2, "centre_eV": -3.7, "lower_mark_eV": -5.5, "upper_mark_eV": -1.9}, "W 5d": {"electrons_per_atom": 3.1, "centre_eV": -3.63, "lower_mark_eV": -5.1, "upper_mark_eV": -2.2}, "O 2p": {"electrons_per_atom": 4.8, "centre_eV": -2.19, "lower_mark_eV": -4.8, "upper_mark_eV": -0.4}}, "shares_within_0.3_eV_of_the_valence_band_top_percent": {"O 2p": 98, "the rest": 1}, "shares_within_0.3_eV_of_the_conduction_band_bottom_percent": {"Ta 5d": 68, "W 5d": 21, "O 2p": 9, "the rest": 2}, "shares_of_the_highest_filled_state_percent": {"O 2p": 99, "the rest": 1}, "shares_of_the_lowest_empty_state_percent": {"Ta 5d": 69, "W 5d": 24, "O 2p": 5, "the rest": 2}}, "ground_state": {"method": "r²SCAN+rVV10", "program": "our DFT code", "energy_above_hull_meV_per_atom": 58, "magnetic_order": "none"}, "run_times": {"this_property": ["Our DFT code, r²SCAN+rVV10 single point with density of states (15 atoms, 6×6×6 k-mesh, 12×12×12 k-mesh for the density of states): 13 s on 16 vCPUs (AMD EPYC)."]}}